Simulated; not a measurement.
{"formula": "Ta2V4C3P3", "space_group": "C2/c", "property": "plasma frequency and Fermi velocity", "method": {"name": "r²SCAN", "program": "The DFT code and BoltzTraP2 26.3.1", "known_error": "In our tests on 28 metals, its plasma frequencies missed the measured ones by 13% in the median and were mostly too high, most of all in the magnets Fe and FeSn, at 1.7 and 2.6 times the measured."}, "notes": ["BoltzTraP2 interpolated the bands from 1514 irreducible k-points. The sums over the Fermi surface are at 300 K, without spin–orbit coupling. The plasma frequency is Drude's, unscreened. All electrons are taken to have one mean free path λ, which isn't calculated. Correlations that make electrons heavier are left out."], "structure": {"cell": {"a": 9.453, "b": 5.458, "c": 11.514, "beta": 105.85}, "sites": [["Ta", "8f", 0.0504, 0.0844, 0.8969], ["V", "8f", 0.1155, 0.4213, 0.0961], ["V", "8f", 0.2158, 0.4139, 0.4037], ["C", "4c", 0.25, 0.25, 0], ["C", "8f", 0.0846, 0.2538, 0.5], ["P", "4e", 0, 0.5619, 0.25], ["P", "8f", 0.1774, 0.0944, 0.2501]], "relaxed_in": "r²SCAN", "starting_structure": "a calculated one from the Open Quantum Materials Database"}, "values": {"plasma_frequency_eV": 3.29, "rms_fermi_velocity_1e5_m_per_s": 3.43, "resistivity_times_mean_free_path_1e-16_ohm_m2": 16.3, "lowest_plasma_frequency_eV": 3.21, "highest_plasma_frequency_eV": 3.42, "resistivity_times_mean_free_path_along_best_axis_1e-16_ohm_m2": 15.3, "resistivity_times_mean_free_path_along_worst_axis_1e-16_ohm_m2": 17.0}, "ground_state": {"method": "r²SCAN", "program": "dft", "energy_above_hull_meV_per_atom": 23, "magnetic_order": "none"}, "notes_on_the_results": {"notes": ["The plasma frequency is 3.42 eV at 19° from c, 3.25 at 19° from the normal to the bc plane and 3.21 along b, with a root mean square of 3.29. On their own k-mesh, these sums have 0.42 states per eV and atom at the Fermi level.", "The resistivity times λ is 15.3 × 10⁻¹⁶ Ω m² at 3° from [10−1], 16.6 along b and 17.0 at 9° from [101], with a harmonic mean of 16.3."]}, "run_times": {"this_property": ["r²SCAN single point with band energies, 8 runs (24 atoms, 147 k-points): from 12 s (bands at 82 k-points) to 76 s (bands at 757 k-points) on 16 vCPUs, summing to 5.6 min.", "BoltzTraP2, band interpolation and Boltzmann transport, 4 runs (24 atoms, 9 bands): from 3 s (82 irreducible k-points) to 10 s (1,514 irreducible k-points) on 4 vCPUs (AMD EPYC), summing to 20 s.", "Together these used 91 vCPU-minutes."]}}